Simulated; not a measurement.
{"series": "F that leaves one passivated site, to end in a nearby bond (at H111, a dangling bond on Si, backed by two Si and one O) in a stack of SiO₂ on strained Si₀.₇₅Ge₀.₂₅(001), by the charge", "what_changes": "the charge", "about": "These values are gathered from the members' own records, and the series may have further members that aren't given here. A pair of members is compared in the methods that have both. The methods disagree on it if two put it in opposite orders, each by more than any stated margin, and it's otherwise too close to tell if one is within that margin. Signs are counted likewise. A percentage is null where the mean size is within the margin. Agreement between methods doesn't show that they're right.", "quantities": [{"quantity": "the reverse barrier, in eV", "methods_and_checks": [{"for": ["no added charge"], "about": "Plane-wave PAW DFT, with waves that fade out about a cutoff of 510 eV and end at 561, the one k-point (¼, ¼, ¼) and 0.01 eV of Gaussian smearing. A learned potential proposed each route, and r²SCAN and HSE06 each relaxed its ends and its elastic band, unless a member's note says otherwise. The other hybrids are single points on HSE06's path, and the other functionals on r²SCAN's. Each member has its own lowest route, so the partner atoms can differ, as well as what the series changes. A route has a start and an end. Each is this route's own local minimum, with the reactants or the products side by side, and their lowest form can lie well under it. A site alone was relaxed once from the clean stack's structure, with no search for lower forms. Against 10 measured activation energies of H₂'s reaction with dangling bonds and of the H's loss, with zero-point terms, HSE06 was 0.35 eV off on average (16% of their size). That missed our marks, but beat predicting no change between like cases. The others' mean misses were: HISS 0.36 eV (17%), r²SCAN 0.39 eV (18%). At the Si and Ge of a channel, its barriers counted from H₂ in the gas were on average 0.33 eV too low (21%), and its energies to free an H atom 0.48 eV too high (18%). Some of the measured barriers count from H₂ dissolved in the oxide, which could move that first error by 0.1 eV (6%) either way. Those are all in Si, SiGe, SiC or SiO₂, and no other material's, passivant's or step's energy was checked. On SiO₂ on strained Si₀.₇₅Ge₀.₂₅(001): The disorder of so small a cell leaves a built-in field of about 0.5 V/nm in the film, in HSE06, which shifts its levels with depth. The alloy's order has two planes of pure Si and two of half Ge in turn, which a trend with depth will follow. The three planes beside interface 2 have no Ge."}, {"for": ["+1"], "about": "Plane-wave PAW DFT, with waves that fade out about a cutoff of 510 eV and end at 561, the one k-point (¼, ¼, ¼) and 0.01 eV of Gaussian smearing. A learned potential proposed each route, and r²SCAN and HSE06 each relaxed its ends and its elastic band, unless a member's note says otherwise. The other hybrids are single points on HSE06's path, and the other functionals on r²SCAN's. Each member has its own lowest route, so the partner atoms can differ, as well as what the series changes. A route has a start and an end. Each is this route's own local minimum, with the reactants or the products side by side, and their lowest form can lie well under it. A site alone was relaxed once from the clean stack's structure, with no search for lower forms. Against 10 measured activation energies of H₂'s reaction with dangling bonds and of the H's loss, with zero-point terms, HSE06 was 0.35 eV off on average (16% of their size). That missed our marks, but beat predicting no change between like cases. The others' mean misses were: HISS 0.36 eV (17%), r²SCAN 0.39 eV (18%). At the Si and Ge of a channel, its barriers counted from H₂ in the gas were on average 0.33 eV too low (21%), and its energies to free an H atom 0.48 eV too high (18%). Some of the measured barriers count from H₂ dissolved in the oxide, which could move that first error by 0.1 eV (6%) either way. Those are all in Si, SiGe, SiC or SiO₂, and no other material's, passivant's or step's energy was checked. On SiO₂ on strained Si₀.₇₅Ge₀.₂₅(001): The disorder of so small a cell leaves a built-in field of about 0.5 V/nm in the film, in HSE06, which shifts its levels with depth. The alloy's order has two planes of pure Si and two of half Ge in turn, which a trend with depth will follow. The three planes beside interface 2 have no Ge."}], "members": [{"member": "no added charge", "note": "It breaks Si1–F209 and Si4–Si10. It forms Si4–F209 and Si10–F209.", "HSE06": 0.82, "HISS": 0.8, "r²SCAN": 0.66, "RPBE": 0.73}, {"member": "+1", "note": "It breaks Si1–F209 and Si4–Si10. It forms Si4–F209 and Si10–F209. In HSE06 the path passes a well of at least 0.25 eV, so it is more than one step, and only one of its tops was climbed. In r²SCAN the path passes a well of at least 0.38 eV, so it is more than one step, and only one of its tops was climbed.", "HSE06": 1.28, "HISS": 1.5, "r²SCAN": 1.15}], "agreement": {"margin": 0.05, "all methods": {"on_each_member's_sign": {"agree": 2, "disagree": 0}, "on_each_pair's_order": {"agree": 1, "disagree": 0}}, "HISS against HSE06": {"on_each_member's_sign": {"agree": 2, "disagree": 0}, "on_each_pair's_order": {"agree": 1, "disagree": 0}, "mean_difference": 0.1, "mean_absolute_difference_as_percent_of_the_mean_size": 11.4, "mean_absolute_difference_in_changes_between_members_as_percent_of_their_mean_size": 52.2}, "r²SCAN against HSE06": {"on_each_member's_sign": {"agree": 2, "disagree": 0}, "on_each_pair's_order": {"agree": 1, "disagree": 0}, "mean_difference": -0.145, "mean_absolute_difference_as_percent_of_the_mean_size": 13.8, "mean_absolute_difference_in_changes_between_members_as_percent_of_their_mean_size": 6.5}}}, {"quantity": "the top's height over the separated reactants, with the site neutral, any molecule in the gas and any carrier at the band edge of Si₀.₇₅Ge₀.₂₅, in eV", "methods_and_checks": [{"for": ["no added charge"], "about": "Plane-wave PAW DFT, with waves that fade out about a cutoff of 510 eV and end at 561, the one k-point (¼, ¼, ¼) and 0.01 eV of Gaussian smearing. A learned potential proposed each route, and r²SCAN and HSE06 each relaxed its ends and its elastic band, unless a member's note says otherwise. The other hybrids are single points on HSE06's path, and the other functionals on r²SCAN's. Each member has its own lowest route, so the partner atoms can differ, as well as what the series changes. A route has a start and an end. Each is this route's own local minimum, with the reactants or the products side by side, and their lowest form can lie well under it. A site alone was relaxed once from the clean stack's structure, with no search for lower forms. Against 10 measured activation energies of H₂'s reaction with dangling bonds and of the H's loss, with zero-point terms, HSE06 was 0.35 eV off on average (16% of their size). That missed our marks, but beat predicting no change between like cases. The others' mean misses were: HISS 0.36 eV (17%), r²SCAN 0.39 eV (18%). At the Si and Ge of a channel, its barriers counted from H₂ in the gas were on average 0.33 eV too low (21%), and its energies to free an H atom 0.48 eV too high (18%). Some of the measured barriers count from H₂ dissolved in the oxide, which could move that first error by 0.1 eV (6%) either way. Those are all in Si, SiGe, SiC or SiO₂, and no other material's, passivant's or step's energy was checked. On SiO₂ on strained Si₀.₇₅Ge₀.₂₅(001): The disorder of so small a cell leaves a built-in field of about 0.5 V/nm in the film, in HSE06, which shifts its levels with depth. The alloy's order has two planes of pure Si and two of half Ge in turn, which a trend with depth will follow. The three planes beside interface 2 have no Ge."}, {"for": ["+1"], "about": "Plane-wave PAW DFT, with waves that fade out about a cutoff of 510 eV and end at 561, the one k-point (¼, ¼, ¼) and 0.01 eV of Gaussian smearing. A learned potential proposed each route, and r²SCAN and HSE06 each relaxed its ends and its elastic band, unless a member's note says otherwise. The other hybrids are single points on HSE06's path, and the other functionals on r²SCAN's. Each member has its own lowest route, so the partner atoms can differ, as well as what the series changes. A route has a start and an end. Each is this route's own local minimum, with the reactants or the products side by side, and their lowest form can lie well under it. A site alone was relaxed once from the clean stack's structure, with no search for lower forms. Against 10 measured activation energies of H₂'s reaction with dangling bonds and of the H's loss, with zero-point terms, HSE06 was 0.35 eV off on average (16% of their size). That missed our marks, but beat predicting no change between like cases. The others' mean misses were: HISS 0.36 eV (17%), r²SCAN 0.39 eV (18%). At the Si and Ge of a channel, its barriers counted from H₂ in the gas were on average 0.33 eV too low (21%), and its energies to free an H atom 0.48 eV too high (18%). Some of the measured barriers count from H₂ dissolved in the oxide, which could move that first error by 0.1 eV (6%) either way. Those are all in Si, SiGe, SiC or SiO₂, and no other material's, passivant's or step's energy was checked. On SiO₂ on strained Si₀.₇₅Ge₀.₂₅(001): The disorder of so small a cell leaves a built-in field of about 0.5 V/nm in the film, in HSE06, which shifts its levels with depth. The alloy's order has two planes of pure Si and two of half Ge in turn, which a trend with depth will follow. The three planes beside interface 2 have no Ge."}], "members": [{"member": "no added charge", "note": "It breaks Si1–F209 and Si4–Si10. It forms Si4–F209 and Si10–F209.", "HSE06": 2.92, "HISS": 3.07, "r²SCAN": 2.75, "RPBE": 2.68}, {"member": "+1", "note": "It breaks Si1–F209 and Si4–Si10. It forms Si4–F209 and Si10–F209. In HSE06 the path passes a well of at least 0.25 eV, so it is more than one step, and only one of its tops was climbed. In r²SCAN the path passes a well of at least 0.38 eV, so it is more than one step, and only one of its tops was climbed.", "HSE06": 3.06, "HISS": 3.15, "r²SCAN": 3.13}], "agreement": {"margin": 0.05, "all methods": {"on_each_member's_sign": {"agree": 2, "disagree": 0}, "on_each_pair's_order": {"agree": 1, "disagree": 0}}, "HISS against HSE06": {"on_each_member's_sign": {"agree": 2, "disagree": 0}, "on_each_pair's_order": {"agree": 1, "disagree": 0}, "mean_difference": 0.12, "mean_absolute_difference_as_percent_of_the_mean_size": 4.0, "mean_absolute_difference_in_changes_between_members_as_percent_of_their_mean_size": 42.9}, "r²SCAN against HSE06": {"on_each_member's_sign": {"agree": 2, "disagree": 0}, "on_each_pair's_order": {"agree": 1, "disagree": 0}, "mean_difference": -0.05, "mean_absolute_difference_as_percent_of_the_mean_size": 4.0, "mean_absolute_difference_in_changes_between_members_as_percent_of_their_mean_size": 171.4}}}]}